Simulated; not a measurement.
{"formula": "Pu2BrCl4", "space_group": "R-3m", "property": "band gap", "method": {"name": "HSE06, without phonons or spin–orbit coupling", "program": "dft"}, "notes": ["HSE06 exaggerates a metal's splitting of the spins, and can make a half-metal of one that really has no such gap, or no moments.", "The calculation keeps the crystal's symmetry, so it could miss a gap that needs orbitals or charges to order, or atoms to pair.", "The remaining notes are on the crystal's structure and ground state.", "A partly filled 5f shell has several states in r²SCAN, and a calculation can end in one that is up to 0.1 eV per atom above the lowest, with another gap and another ranking of the magnetic orders. In our tests, r²SCAN's volumes for metals with moments on plutonium ran from 6% too small to 10% too large. In our tests, r²SCAN put plutonium's dihalides, Pu₂Cl₅ and Pu₂Br₅ 50 to 150 meV per atom below mixtures of the metal and the trihalide. That is doubtful, since a study of the phase diagram of Pu and PuCl₃ found no lower chloride (Los Alamos report LADC-5728).", "The ground state's moments on plutonium are the spins alone, without the orbital moments that spin–orbit coupling brings. The real moments on plutonium, and their order, may be quite different, and in many such metals they vanish.", "DFT can miss strong correlation in the 5f bands of plutonium, so the real states at the Fermi level may be quite different.", "Without a U, r²SCAN+rVV10 can turn an insulating oxide or halide with moments into a metal.", "r²SCAN+rVV10 can give a metal moments that are too large, or that the real one lacks, and can choose the wrong order."], "caution": "Some of these results are doubtful; see the notes after them.", "values": {"band_gap_eV": 0.0, "gap_of_one_spin_eV": 5.96}, "structure": {"cell": {"a": 4.879, "c": 29.343}, "sites": [["Pu", "6c", 0, 0, 0.0985], ["Br", "3a", 0, 0, 0], ["Cl", "6c", 0, 0, 0.1984], ["Cl", "6c", 0, 0, 0.4115]], "relaxed_in": "r²SCAN+rVV10", "starting_structure": "a calculated one from the Alexandria database"}, "ground_state": {"method": "r²SCAN+rVV10", "program": "dft", "energy_above_hull_meV_per_atom": 65, "band_gap_eV": 0.0, "band_gap_with_spin_orbit_eV": 0.0, "magnetic_order": "ferromagnetic", "kind_of_order_is_decided_in_this_method": false}, "notes_on_the_results": {"notes": ["The bands touch, cross or nearly do, so any gap is under 0.05 eV.", "The band edges aren't followed once the gap has closed, so how far the bands overlap or have crossed is unknown.", "It is a half-metal in HSE06: the minority spin has a gap of 5.96 eV, with the Fermi level about 3.6 eV above the gap's lower edge.", "In r²SCAN+rVV10 it is a half-metal too.", "The remaining notes are on the crystal's structure and ground state.", "The magnetic order is undecided, since the lowest states are too close to rank with confidence."], "on_the_method": {"known_error": "In our tests HSE06 and r²SCAN disagreed on which magnets are half-metals, as on Co₂MnSi and Co₂FeSi, and we have no test of one spin's gap against measurement."}}, "run_times": {"this_property": ["HSE06 single point with band energies, 2 runs (7 atoms, 100 k-points, bands at 10 k-points, spin-polarised): 8.8 min each on 16 vCPUs (Intel Xeon).", "PBEsol+U single point, 3 runs (7 atoms, 15 k-points, spin-polarised): 9 to 68 s each on 4 vCPUs (Intel Xeon), summing to 89 s.", "PBEsol+U search for the lowest filling of the orbitals (7 atoms, 15 k-points, spin-polarised, light settings): 37 s on 4 vCPUs (Intel Xeon).", "Together these used 4.8 vCPU-hours."]}}